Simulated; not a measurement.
{"property": "local vibrational modes of a defect", "host": "bulk 2H-WS₂", "formula": "WS2", "defect": "C on a site of S paired with C on a site of S", "symbol": "C_S–C_S", "charge": "0", "space_group_of_the_host": "P6_3/mmc", "series": ["Local modes of C on a site of S paired with another defect, in bulk 2H-WS₂", "Local modes of C_S–C_S in bulk 2H-WS₂, by charge", "Local modes of C_S–C_S(0) across hosts"], "method": "Every value is calculated by DFT, and not measured, in the plane-wave PAW program VASP 6.6.1, and is in the meta-GGA r²SCAN unless it's under another method's name. The cell has 72 sites, on the measured lattice (Schutte et al., Journal of Solid State Chemistry, 1987, doi:10.1016/0022-4596(87)90057-0), with one mean-value k-point, a cutoff of 500 eV and the PAW files C_GW_new, S_GW and W_sv_GW. Each run began with a rough one in PBEsol. The form and spin that it starts from were the lowest at this charge in HSE06, in a search of many sites, shapes and spins in our DFT code, on an earlier build, in which this charge is stable for some Fermi levels. That leaves out states whose carrier spreads into the host's bands. Such a search misses a lower form in about 4% of cases. r²SCAN relaxed that start, and moved each light atom (C#2 and C#1) by ±0.02 Å along three axes. The other force constants began as the perfect supercell's in r²SCAN, with guessed springs for new bonds. Those that a local mode needs were then calculated, by further moves along it, until at least 95% of it lay along calculated moves. That analysis is by our own code. To compare methods, the screened hybrid HSE06 and the GGAs PBEsol and RPBE were each set to relax the defect in that cell, and to move it there along the highest of those modes, up to three (only the highest of a degenerate set), allowing for a small change in their shape. All keep that one lattice. Each method's own would change its values. There is no dispersion term, spin–orbit coupling, temperature or zero-point expansion of the lattice.", "lab_check": "For modes of heavier atoms, r²SCAN passed a check against 45 measured lines in semiconductors, with none in an oxide. It found no mode for one. Its harmonic values of the rest were 2.0% off on average and 9% at worst, and its changes between defects in one host were 8% off, with the right sign in 269 of the 270 that were over 3%. HSE06 was about 2% off, and PBEsol and RPBE 3 to 4% too low. Over both H and heavier atoms, 45 isotope shifts were 4.6% off. Most of the measured lines were read in abstracts, reviews and tables, and no mode in a gap of the host's bands was among them.", "known_error": "In 95 defects in oxides, nitrides and other crystals with wide gaps, a cell of about twice this size changed local modes by 0.5% on average and 2.6% at most, but for one that relaxed otherwise. A 2×2×2 k-mesh changed those of about 120 defects by 0.2% on average and 3% at most. Harder PAW files at 950 eV changed 115 defects' modes by 0.5% on average and 7% at most. Moving every atom changed three defects' by at most 0.2%. A mode near a band's edge can count as local in one cell and not in another, and one can be missed if it's weakly localised, above all in a gap, or if it lies mostly on a displaced neighbour. Under 1,000 cm⁻¹ HSE06's values, which come from its forces, are now and then rough. ", "definitions": "A local mode here lies outside the perfect crystal's phonon bands (over 1% above their top, or in a gap and 2.5% clear of them), and has at least 30% of its kinetic energy on the light atoms and their neighbours. The defect's other atoms may have modes of their own, which are given apart, and only where they were calculated and lie over 2% above the bands. The point group is that of the atoms within about 3 Å of the defect, to 0.05 Å. Modes that it makes degenerate are given as one, at their mean, since the cell's shape and its k-points can split them, and can lower the point group too. Wavenumbers are harmonic unless they're called anharmonic, and are for each element's commonest isotope. Whether a mode shows in infrared absorption or Raman scattering isn't calculated. A light atom's force constants and own wavenumbers are with every other atom held, along its three principal axes, and aren't lines of a spectrum. Its quartiles are those of the wavenumbers among which its kinetic energy along that axis is shared once all atoms move. Inside the host's bands these are rough, since they rest mostly on the perfect crystal's force constants, and are no sharp lines. A small v is a vacancy.", "structure_in_r²SCAN": {"shape": "One C lies 0.68 Å from a 3-fold site of S, with 1 C at 1.77 Å and 3 W at 2.03 Å. One C lies 0.68 Å from a 3-fold site of S, with 1 C at 1.77 Å and 3 W at 2.03 Å. Those two atoms are 1.77 Å apart.", "point_group": "D3h", "atoms_Å": {"C#1": "0.000 0.000 0.000", "C#2": "0.000 0.000 -1.769", "W#3": "1.580 -0.914 -0.885", "W#4": "-1.581 -0.915 -0.885", "W#5": "-0.001 1.828 -0.883"}, "largest_force_left_eV/Å": 0.002}, "electrons_in_r²SCAN": {"net_spin_μB": 0, "least_gap_within_one_spin_at_the_k_point_eV": 0.64, "energies_of_other_net_spins_above_it_unrelaxed_eV": {"2 μB": 0.53}}, "top_of_the_host's_phonon_bands_in_r²SCAN": "449 cm⁻¹, from the force constants of a perfect cell of 120 sites. Those lack the long-range field of the longest longitudinal optical waves, which may lie higher, or in a gap. Without that field a gap among the optical bands can also close, and a mode in it then isn't listed.", "local_modes": [{"r²SCAN_wavenumber_cm⁻¹": 725, "degeneracy": 2, "split_in_this_cell_into_cm⁻¹": [727, 722], "lies": "61% above the host's phonon bands", "motion": "It's shared by C#1 and C#2.", "shares_of_its_kinetic_energy": {"C#2": 0.48, "C#1": 0.47}, "isotopes_in_r²SCAN": [{"change": "¹³C in place of ¹²C at C#2 and C#1", "wavenumber_cm⁻¹": 698, "shift_cm⁻¹": -26.9}], "by_method_cm⁻¹": {"r²SCAN": 727, "HSE06": 731, "PBEsol": 712, "RPBE": 708}, "methods'_range_as_%_of_their_mean": 3.1}, {"r²SCAN_wavenumber_cm⁻¹": 697, "degeneracy": 1, "lies": "55% above the host's phonon bands", "motion": "It's shared by C#1 and C#2.", "shares_of_its_kinetic_energy": {"C#1": 0.48, "C#2": 0.48}, "moves_for_a_longest_of_1": {"C#1": "0.00 0.00 1.00", "C#2": "0.02 -0.02 -1.00"}, "changes_of_bonds_with_those_moves": {"C#1–C#2": 2.0, "C#2–W#3": 0.45, "C#2–W#4": 0.48, "C#2–W#5": 0.49, "C#1–W#3": 0.47, "C#1–W#4": 0.48, "C#1–W#5": 0.47}, "direction_of_C#1's_move": "0° from the c axis", "isotopes_in_r²SCAN": [{"change": "¹³C in place of ¹²C at C#2 and C#1", "wavenumber_cm⁻¹": 671, "shift_cm⁻¹": -26.4}], "by_method_cm⁻¹": {"r²SCAN": 697, "HSE06": 715, "PBEsol": 694, "RPBE": 675}, "methods'_range_as_%_of_their_mean": 5.8}, {"r²SCAN_wavenumber_cm⁻¹": 677, "degeneracy": 2, "split_in_this_cell_into_cm⁻¹": [679, 675], "lies": "51% above the host's phonon bands", "motion": "It's shared by C#1 and C#2.", "shares_of_its_kinetic_energy": {"C#1": 0.5, "C#2": 0.49}, "isotopes_in_r²SCAN": [{"change": "¹³C in place of ¹²C at C#2 and C#1", "wavenumber_cm⁻¹": 651, "shift_cm⁻¹": -26.4}], "by_method_cm⁻¹": {"r²SCAN": 679, "HSE06": 685, "PBEsol": 666, "RPBE": 663}, "methods'_range_as_%_of_their_mean": 3.4}, {"r²SCAN_wavenumber_cm⁻¹": 545, "degeneracy": 1, "lies": "21% above the host's phonon bands", "motion": "It's shared by C#1 and C#2.", "shares_of_its_kinetic_energy": {"C#2": 0.45, "C#1": 0.45, "W#5": 0.02, "W#3": 0.02, "W#4": 0.02}, "moves_for_a_longest_of_1": {"C#1": "0.00 0.00 -1.00", "C#2": "0.00 0.00 -1.00", "W#3": "0.00 0.00 0.06", "W#4": "0.00 0.00 0.06", "W#5": "0.00 0.00 0.06"}, "changes_of_bonds_with_those_moves": {"C#2–W#3": 0.46, "C#2–W#4": 0.46, "C#2–W#5": 0.46, "C#1–W#3": -0.46, "C#1–W#4": -0.46, "C#1–W#5": -0.46}, "direction_of_C#2's_move": "0° from the c axis", "isotopes_in_r²SCAN": [{"change": "¹³C in place of ¹²C at C#2 and C#1", "wavenumber_cm⁻¹": 526, "shift_cm⁻¹": -19.1}]}, {"r²SCAN_wavenumber_cm⁻¹": 210, "degeneracy": 1, "lies": "in the gap between the host's phonon bands, from 190 to 299 cm⁻¹", "motion": "It's mostly a motion of other atoms, with under a tenth of its kinetic energy on C#2 and C#1.", "shares_of_its_kinetic_energy": {"W#3": 0.27, "W#4": 0.27, "W#5": 0.26}, "moves_for_a_longest_of_1": {"C#1": "-0.01 0.01 0.89", "C#2": "-0.01 0.03 -0.90", "W#3": "-0.88 0.48 0.00", "W#4": "0.87 0.47 0.00", "W#5": "0.01 -0.97 0.00"}, "changes_of_bonds_with_those_moves": {"C#1–C#2": 1.79, "C#2–W#3": -0.49, "C#2–W#4": -0.49, "C#2–W#5": -0.5, "C#1–W#3": -0.5, "C#1–W#4": -0.5, "C#1–W#5": -0.5}, "isotopes_in_r²SCAN": [{"change": "¹³C in place of ¹²C at C#2 and C#1", "wavenumber_cm⁻¹": 210, "shift_cm⁻¹": -0.3}]}], "light_atoms_in_r²SCAN": [{"atom": "C#2", "neighbours_Å": {"C#1": 1.769, "W#3": 2.028, "W#4": 2.029, "W#5": 2.031}, "principal_axes": [{"axis": "-0.99 0.11 0.00", "force_constant_eV/Å²": 21.2, "own_wavenumber_cm⁻¹": 693, "quartiles_cm⁻¹": [680, 680, 730]}, {"axis": "0.11 0.99 0.00", "force_constant_eV/Å²": 20.8, "own_wavenumber_cm⁻¹": 686, "quartiles_cm⁻¹": [670, 670, 720]}, {"axis": "0.00 0.00 1.00", "force_constant_eV/Å²": 16.4, "own_wavenumber_cm⁻¹": 610, "quartiles_cm⁻¹": [550, 550, 700]}]}, {"atom": "C#1", "neighbours_Å": {"C#2": 1.769, "W#3": 2.028, "W#4": 2.03, "W#5": 2.03}, "principal_axes": [{"axis": "-0.96 0.29 0.00", "force_constant_eV/Å²": 21.1, "own_wavenumber_cm⁻¹": 691, "quartiles_cm⁻¹": [680, 680, 730]}, {"axis": "0.29 0.96 0.00", "force_constant_eV/Å²": 20.9, "own_wavenumber_cm⁻¹": 688, "quartiles_cm⁻¹": [670, 670, 720]}, {"axis": "0.00 0.00 1.00", "force_constant_eV/Å²": 16.5, "own_wavenumber_cm⁻¹": 611, "quartiles_cm⁻¹": [550, 550, 700]}]}], "bonds_by_method_Å": {"C#1–C#2": {"r²SCAN": 1.769, "HSE06": 1.76, "PBEsol": 1.754, "RPBE": 1.799}}, "host_crystal": {"primitive_cell_Å": ["3.1530 0.0000 0.0000", "-1.5765 2.7306 0.0000", "0.0000 0.0000 12.3230"], "supercell_matrices": {"72 sites": [[-2, 2, 0], [-4, -2, 0], [1, 0, 1]]}}, "run_times": ["r²SCAN relaxation, force constants and local modes, in VASP, in the small cell (72 atoms): 4,858 s on 16 vCPUs (AMD EPYC).", "HSE06 relaxation and displacements, in VASP, in the small cell (72 atoms): 3,546 s on 32 vCPUs (AMD EPYC).", "PBEsol relaxation and displacements, in VASP, in the small cell (72 atoms): 575 s on 16 vCPUs (AMD EPYC).", "RPBE relaxation and displacements, in VASP, in the small cell (72 atoms): 666 s on 16 vCPUs (AMD EPYC).", "r²SCAN single point at another spin, in VASP, in the small cell (72 atoms): 207 s on 16 vCPUs (AMD EPYC)."]}